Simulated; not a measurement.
{"formula": "Co2Al5", "space_group": "P6_3/mmc", "property": "surface energy and work function", "of": {"face": "(1 0 -1 0)", "termination": "half a plane of Al, with Al at 0.42 Å beneath it as cut"}, "method": {"name": "r²SCAN on a slab", "program": "dft", "known_error": "In our r²SCAN tests, work functions were 0.2 eV too low on average and up to 0.7 (37 faces of 16 crystals), and five elements' mean surface energies within 21% of measurement; compounds' are untested."}, "notes": ["The slab has no spin, so any moment that Co would take up at the face is left out.", "The surface stress is rough: in our test on one face of a metal, it went from 0.8 to 1.9 N/m with the mesh and the thickness.", "The cut leaves half of one plane on each side, and a face that ends in a whole plane can have very different values.", "The cut breaks 31.4 Al–Al (2.60 to 2.73 Å), 28.0 Co–Al (2.52 to 2.66 Å) and 7.0 Co–Co (2.90 Å) bonds per nm², for the two new faces together.", "The slab is bare and stoichiometric. A learned potential (PET-OMat) chose its cut and starting positions, from which r²SCAN relaxed it. A reconstruction may have been missed, and no other thickness was tried."], "structure": {"cell": {"a": 7.613, "c": 7.519}, "sites": [["Co", "2c", "1/3", "2/3", 0.25], ["Co", "6h", 0.8731, 0.7462, 0.25], ["Al", "2a", 0, 0, 0], ["Al", "6h", 0.5318, 0.0636, 0.25], ["Al", "12k", 0.1939, 0.3878, 0.0609]], "relaxed_in": "r²SCAN", "starting_structure": "a measured one from the Crystallography Open Database", "slab": {"atoms": 56, "thickness_A": 13.2, "surface_cell": {"a": 7.52, "b": 7.61, "gamma": 90.0}}}, "values": {"surface_energy_J_per_m2": 1.76, "work_function_eV": 4.37, "tensile_surface_stress_averaged_over_directions_N_per_m": 2.7, "outer_atoms_move_out_from_slab_middle_A": {"Al": -0.02}}, "ground_state": {"method": "r²SCAN", "program": "dft", "energy_above_hull_meV_per_atom": 0, "magnetic_order": "none"}, "notes_on_the_results": {"notes": ["Another cut of this face gives 1.79 J/m², as the mean of its two sides."]}, "run_times": {"this_property": ["The learned potential PET-OMat, first guess at the structure, which DFT may not use (28 atoms): 8 s on 4 vCPUs (AMD EPYC).", "The learned potential PET-OMat, screening and relaxations of candidate slabs, 4 runs: from 76 s (at most 112 atoms, 1 face) to 3.1 min (at most 112 atoms, 8 faces) on 16 vCPUs, summing to 8.7 min.", "r²SCAN relaxation in a fixed cell, 6 runs (cell with vacuum): from 2.1 min (56 atoms, 25 k-points, 4 steps) to 20 min (84 atoms, 25 k-points, 6 steps) on 16 vCPUs (AMD EPYC), summing to 60 min.", "r²SCAN single point, 10 runs: from 19 s (28 atoms, 576 k-points) to 12 min (112 atoms, 40 k-points, cell with vacuum) on 16 vCPUs, summing to 34 min.", "Together these used 27 vCPU-hours.", "These runs were for 6 cuts of its faces together."]}}